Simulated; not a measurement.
{"formula": "Pd8Cu2Ag", "space_group": "C2/m", "property": "core-level shift in X-ray photoemission", "of": {"line": "Ag 3d", "reference": "silver, in space group 225"}, "method": {"name": "r²SCAN without spin–orbit coupling, with a core electron lifted to the Fermi level on one atom in a supercell of 66 atoms, and the valence electrons relaxed (ΔSCF). Our own script subtracts the reference crystal's result", "program": "VASP 6.6.1", "known_error": "Our only tests on magnets were ten lines of Fe, Co, Ni, NiO, Co₃Sn₂S₂, CuBi₂O₄ and VN (to which r²SCAN gives moments), of which divalent Cu's lay 1.5 eV below the measured one, and the others from 0.7 below to 0.4 above, while in ionic oxides without moments most lines were about 1 eV too high."}, "notes": ["A positive shift is a higher binding energy than the reference's. The initial-state part is from the level's depth in the ground state, and the screening part is positive where the hole is screened less well than in the reference. Satellites, vibrations and surfaces are left out.", "The level's depth is from the crystal's own cell, and the screening part from two runs of the supercell with the same settings, with the hole and without. There the hole's atom is a species of its own, and the others may have softer PAW files.", "The reference was calculated at its measured structure."], "caution": "The crystal's structure or ground state is in some doubt; see the notes after the results.", "values": {"binding_energy_from_the_fermi_level_eV": 367.45, "binding_energy_shift_eV": -0.85, "initial_state_part_eV": -0.76, "screening_part_eV": -0.09, "counted_from": "the Fermi level", "reference_counted_from": "the Fermi level"}, "structure": {"cell": {"a": 13.965, "b": 3.843, "c": 6.219, "beta": 106.42}, "sites": [["Pd", "4i", 0.097, 0, 0.4615], ["Pd", "4i", 0.184, 0, 0.9137], ["Pd", "4i", 0.3573, 0, 0.8001], ["Pd", "4i", 0.4508, 0, 0.2745], ["Cu", "4i", 0.2719, 0, 0.3638], ["Ag", "2a", 0, 0, 0]], "relaxed_in": "r²SCAN", "starting_structure": "a calculated one from the Alexandria database"}, "ground_state": {"method": "r²SCAN", "program": "our DFT code", "energy_above_hull_meV_per_atom": 15, "magnetic_order": "ferromagnetic", "kind_of_order_is_decided_in_this_method": false}, "notes_on_the_results": {"notes": ["The spins were started in the crystal's ferromagnetic order. The reference, silver, is calculated with no moments allowed, so any shift includes what the moments themselves do.", "The remaining notes are on the crystal's structure and ground state.", "The magnetic order is undecided, since the lowest states are too close to rank with confidence. DFT often gives a metal weak moments that the real one lacks, so this one's may not be real."]}, "run_times": {"this_property": ["VASP, r²SCAN ground state with its core levels, 2 runs: 19 s (1 atom, 23×23×23 k-mesh) and 22 min (11 atoms, 600 k-points, spin-polarised) on 16 vCPUs.", "VASP, r²SCAN ΔSCF core-level binding energy from a ground state and a core-hole run, 2 runs: 3.0 min (27 atoms, 4×4×4 k-mesh) and 79 min (66 atoms, 36 k-points, spin-polarised) on 16 vCPUs.", "Together these used 28 vCPU-hours.", "Its runs, timed or not, include those on its reference."]}}